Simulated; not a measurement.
{"formula": "Mg4ReN5", "space_group": "I4", "property": "relaxed structure and formation energy", "method": {"name": "r²SCAN", "program": "dft", "known_error": "On compounds other than oxides and halides in our tests, it missed measured formation enthalpies by 0.06 eV per atom and volumes by 1.6% on average. Its competing phases and elements may have used any of our builds. Put on one zero, their energies agreed within 0.13 meV per atom in nine of ten, but about one magnetic run in fifty ended in another state."}, "notes": ["A learned potential took the relaxation's first steps, and DFT finished it. No distortion of lower symmetry was looked for, except any that an order of spins or orbitals brings, so the crystal may be unstable against one.", "The values with spin–orbit coupling rest on a further run, with no atom moved. All the others leave it out.", "The hull is built from a list of measured and predicted phases of these elements, in the same method. Most of those were relaxed by a learned potential and then loosely by DFT, which in a few left the potential's cell as it was.", "In our tests the cohesive energies of 22 transition metals missed by 0.4 eV per atom on average, and a compound carries its elements' errors in proportion.", "A label such as N1 counts that element's sites, in the structure's order.", "The formation energy is relative to hcp Mg, hcp Re and N₂ molecules.", "The gap in r²SCAN is typically 20 to 30% too narrow, by our tests."], "structure": {"cell": {"a": 6.733, "c": 4.515}, "sites": [["Mg", "8c", 0.0996, 0.3056, 0], ["Re", "2a", 0, 0, 0.4442], ["N", "2a", 0, 0, 0.0445], ["N", "8c", 0.0902, 0.2751, 0.5151]], "relaxed_in": "r²SCAN", "before_relaxation": {"source": "a calculated one from the Alexandria database", "space_group": "I4", "cell": {"a": 6.789, "c": 4.568}, "sites": [["Mg", "8c", 0.0992, 0.3054, 0], ["Re", "2a", 0, 0, 0.4453], ["N", "2a", 0, 0, 0.0446], ["N", "8c", 0.0906, 0.2757, 0.5167]]}}, "values": {"formation_energy_eV_per_atom": -0.78, "energy_above_hull_meV_per_atom": 52, "cohesive_energy_eV_per_atom": 4.61, "band_gap_eV": 1.51, "gap_is_direct": false, "least_direct_gap_eV": 1.63, "density_g_per_cm3": 5.74, "volume_Å3_per_atom": 10.23, "magnetic_order": "none", "formation_energy_with_spin_orbit_eV_per_atom": -0.774, "band_gap_with_spin_orbit_eV": 1.48, "least_direct_gap_with_spin_orbit_eV": 1.53, "dimensions_of_bonding": 3, "is_polar": true, "nearest_neighbours_Å": {"Re–N": 1.8, "Mg–N": 2.09}, "neighbours": {"Mg": "6 N at 2.09 to 2.34 Å [MgN₆ octahedron, uneven bonds, angles 79 to 97°]", "Re": "5 N (1 at 1.80 and 4 at 1.98 Å) [ReN₅ square pyramid]", "N1": "1 Re at 1.80 Å and 4 Mg at 2.17 Å", "N2": "1 Re at 1.98 Å and 5 Mg at 2.09 to 2.34 Å"}, "shortest_distances_of_other_pairs_Å": {"Mg–Mg": 2.94, "Mg–Re": 2.95}, "lowest_mixture_of_other_formulas": [{"formula": "Mg3ReN4", "space_group": "Pmn2_1", "share_of_atoms": 0.8, "formation_energy_eV_per_atom": -0.769, "structure_is_from": "OQMD"}, {"formula": "Mg3N2", "space_group": "Ia-3", "share_of_atoms": 0.167, "formation_energy_eV_per_atom": -0.922, "structure_is_from": "the Materials Project"}, {"formula": "N2", "space_group": "Pa-3", "share_of_atoms": 0.033, "formation_energy_eV_per_atom": -0.016, "structure_is_from": "the Materials Project"}], "energy_above_that_mixture_meV_per_atom": -11}, "notes_on_the_results": {"notes": ["Through its 6 N, Mg shares edges with 9 Mg and 2 Re, and corners with 5 Mg (Mg–N–Mg 169 to 170°) and 2 Re. Through its 5 N, Re shares edges with 8 Mg, and corners with 8 Mg.", "The crystal lies 52 meV per atom above another structure of this formula, one from our own calculations in space group P-1. That structure has a formation energy of −0.832 eV per atom and 12.9 Å³ per atom, and is listed with 20 atoms in its primitive cell. On its own mesh of k-points, that structure's gap is 1.9 eV in r²SCAN.", "The relaxed crystal is itself among the listed phases, one from Alexandria.", "No moments survive from a start with parallel spins.", "The band gap is indirect, from a point near k = (0.56, 0.12, 0) to the zone-boundary point k = (1, 0, 0). The least direct gap lies at a point near k = (0.67, 0.07, 0). Here k is in the reciprocal axes of the conventional cell."]}, "run_times": {"relaxation_and_ground_state": ["The learned potential PET-MAD, first guess at the structure, which DFT may not use (10 atoms): 15 s on 4 vCPUs (AMD EPYC).", "r²SCAN single point, 3 runs (10 atoms): from 3 s (48 k-points) to 10 s (360 k-points) on 4 vCPUs, summing to 21 s.", "r²SCAN relaxation (10 atoms, 96 k-points, 8 steps): 12 s on 4 vCPUs (Intel Xeon 6975P-C).", "r²SCAN single point with band energies, 3 runs (10 atoms, 96 k-points): from 3 s (bands at 13 k-points) to 15 s (bands at 67 k-points) on 4 vCPUs, summing to 32 s.", "r²SCAN+SOC single point with band energies (10 atoms, 48 k-points, bands at 12 k-points): 6 s on 4 vCPUs (AMD EPYC).", "Together these used 5.7 vCPU-minutes."]}}